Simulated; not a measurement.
{"formula": "CdZnO2", "space_group": "P-4m2", "property": "refractive index and optical absorption", "method": {"name": "r²SCAN by independent particles, moved to HSE06's gap, without excitons, local fields, phonons or spin–orbit coupling", "program": "dft", "known_error": "In our tests on 54 crystals with direct gaps over 1.2 eV, it missed the refractive index measured below the gap by 3% on average, while Abbe numbers were about a quarter too high, and absorption near the edge was often only half the measured."}, "notes": ["The onsets share the error of HSE06's gap. In our tests on 31 oxides and halides of Zn, Cd, Ga, In, Ge, Sn or Sb, HSE06's gap was nearly always narrower than the measured one, by 0.55 eV on average.", "The remaining notes are on the crystal's structure and ground state.", "The gap of an oxide of Zn, Cd, In or tetravalent Sn in r²SCAN is often half the real one."], "caution": "Some of these results are doubtful; see the notes after them.", "structure": {"cell": {"a": 3.363, "c": 4.9}, "sites": [["Cd", "1a", 0, 0, 0], ["Zn", "1c", 0.5, 0.5, 0.5], ["O", "2g", 0, 0.5, 0.2851]], "relaxed_in": "r²SCAN", "starting_structure": "a calculated one from the Alexandria database"}, "values": {"refractive_index_at_long_wavelengths": 2.19, "electronic_permittivity": 4.79, "refractive_index_at_589_nm": 2.24, "refractive_index_at_589_nm_by_polarisation": {"across c": 2.19, "along c": 2.34}, "birefringence_at_long_wavelengths": 0.001, "birefringence_at_589_nm": 0.147, "abbe_number": null, "onset_of_direct_absorption_at_1_per_μm_eV": 1.45, "onset_above_band_gap_eV": 0.0, "onset_of_direct_absorption_at_10_per_μm_eV": 1.98, "direct_absorption_at_589_nm_per_μm": 11, "efficiency_of_an_ideal_solar_cell_0.5_μm_thick_by_direct_absorption_percent": 32.3}, "ground_state": {"method": "r²SCAN", "program": "dft", "energy_above_hull_meV_per_atom": 74, "magnetic_order": "none"}, "notes_on_the_results": {"notes": ["Every transition is moved up by 1.08 eV, which makes the least direct gap 1.45 eV, as in HSE06. That is also its band gap.", "The transition across r²SCAN's least direct gap, at Γ, is allowed: its Kane energy 2|p|²/m is 2.79 eV, as a mean over polarisations (4.2 across c and 0.00 along c). That is summed over the 2 transitions within about 0.03 eV of the lowest.", "Some polarisation reaches 1 per μm at 1.45 eV, and at 1.59 eV all of them do, a spread of 0.13 eV. By axis, it is first reached at 1.45 eV across c and 1.59 eV along c.", "Up to 8 eV, the mean ε₂, smoothed, has a peak of 2.3 at 2.0 eV.", "Light of 589 nm lies above the direct gap, so the index there is the real part of a complex one, which we haven't tested and which can change fast with the wavelength. The mean index doesn't rise from 656 nm to 486, where it is 2.35 and 2.09, so it has no Abbe number.", "Sunlight (AM1.5G) offers 30.7 mA/cm² above the band gap of 1.45 eV, of which a film 500 nm thick on a mirror, with no reflection at its front, absorbs 30.4. With only the radiative loss of a perfect absorber with that gap, a film's efficiency would be 32.3%. That is as uncertain as the absorption near the edge.", "The shift exceeds the gap that it corrects, so the strength of the absorption near the edge is uncertain.", "The remaining notes are on the crystal's structure and ground state.", "Another structure of this formula, one from Alexandria in space group Pna2_1, lies 33 meV per atom below the crystal."]}, "run_times": {"this_property": ["HSE06 single point (4 atoms, 256 k-points): 6 s on 16 vCPUs (AMD EPYC).", "r²SCAN single point with independent-particle optics, 2 runs (4 atoms, 576 k-points): 8 s (1 k-point for the optics, 6 empty bands) and 44 s (13 empty bands) on 4 vCPUs.", "Together these used 5.1 vCPU-minutes."]}}